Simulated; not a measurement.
{"series": "The residual resistivity of amorphous Rh–C", "what_changes": "the share of C", "about": "These values are gathered from the members' own records, and the series may have further members that aren't given here. A pair of members is compared in the methods that have both. The methods disagree on it if two put it in opposite orders, each by more than any stated margin, and it's otherwise too close to tell if one is within that margin. Signs are counted likewise. A percentage is null where the mean size is within the margin. Agreement between methods doesn't show that they're right.", "quantities": [{"quantity": "the residual resistivity, in µΩ·cm", "methods_and_checks": ["The Kubo–Greenwood formula on plane-wave DFT in VASP, with our own extrapolation from an added scattering rate η to none, in three glasses of about 140 atoms that a learned potential quenched, with their atoms at rest after relaxations by a learned potential and then PBEsol. The cells' scatter leaves a value unsure by several per cent or more, in all the methods alike, so close members' order is unsure. We haven't tested the size of the glass's cell, or the speed of its quench. This method missed its lab check on glasses. r²SCAN (or PBEsol, for one with moments) was off by a factor of 1.5 on average, where our limit for passing is 1.35, against the measured resistivities of 14 amorphous alloys of transition metals with Si, Al or N. It was too low for 12 of them, and sevenfold too low for the richest in Si. It also put two of Ti with Si in the wrong order, among three pairs that differ only in composition. All were of two elements, only one had N, and none had Cu, Ru, Rh, Ir, B, C, O or two transition metals."], "members": [{"member": "20.0 at.% C", "note": "Up to 2 of a cell's light atoms ended within 1.6 Å of another, and so are bonded to each other. A glass began to crystallise in its first quench, and was cooled again faster. A relaxation stopped early, with forces of up to 0.13 eV/Å and pressures of up to 0.3 GPa.", "r²SCAN": 85.9, "PBEsol": 84.6, "LDA": 84.3}, {"member": "35.0 at.% C", "note": "Up to 16 of a cell's light atoms ended within 1.6 Å of another, and so are bonded to each other.", "r²SCAN": 139.0, "PBEsol": 137.0, "LDA": 137.0}], "agreement": {"margin": 10.0, "all methods": {"on_each_member's_sign": {"agree": 2, "disagree": 0}, "on_each_pair's_order": {"agree": 1, "disagree": 0}}, "PBEsol against r²SCAN": {"on_each_member's_sign": {"agree": 2, "disagree": 0}, "on_each_pair's_order": {"agree": 1, "disagree": 0}, "mean_difference": -1.65, "mean_absolute_difference_as_percent_of_the_mean_size": 1.5, "mean_absolute_difference_in_changes_between_members_as_percent_of_their_mean_size": 1.3}, "LDA against r²SCAN": {"on_each_member's_sign": {"agree": 2, "disagree": 0}, "on_each_pair's_order": {"agree": 1, "disagree": 0}, "mean_difference": -1.8, "mean_absolute_difference_as_percent_of_the_mean_size": 1.6, "mean_absolute_difference_in_changes_between_members_as_percent_of_their_mean_size": 0.8}}}]}